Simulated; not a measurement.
{"formula": "ScPd14In", "space_group": "P4/mmm", "property": "plasma frequency and Fermi velocity", "method": {"name": "r²SCAN", "program": "The DFT code and BoltzTraP2 26.3.1", "known_error": "In our tests on 28 metals, its plasma frequencies missed the measured ones by 13% in the median and were mostly too high, most of all in the magnets Fe and FeSn, at 1.7 and 2.6 times the measured."}, "notes": ["BoltzTraP2 interpolated the bands from 3600 irreducible k-points. The sums over the Fermi surface are at 300 K, without spin–orbit coupling. The plasma frequency is Drude's, unscreened. All electrons are taken to have one mean free path λ, which isn't calculated. Correlations that make electrons heavier are left out."], "values": {"plasma_frequency_eV": 4.06, "rms_fermi_velocity_1e5_m_per_s": 3.33, "resistivity_times_mean_free_path_1e-16_ohm_m2": 11.7, "lowest_plasma_frequency_eV": 3.59, "highest_plasma_frequency_eV": 4.28, "resistivity_times_mean_free_path_along_best_axis_1e-16_ohm_m2": 10.7, "resistivity_times_mean_free_path_along_worst_axis_1e-16_ohm_m2": 14.3}, "structure": {"cell": {"a": 5.588, "c": 7.877}, "sites": [["Sc", "1a", 0, 0, 0], ["Pd", "1b", 0, 0, 0.5], ["Pd", "1d", 0.5, 0.5, 0.5], ["Pd", "2e", 0, 0.5, 0.5], ["Pd", "2f", 0, 0.5, 0], ["Pd", "8r", 0.2486, 0.2486, 0.251], ["In", "1c", 0.5, 0.5, 0]], "relaxed_in": "r²SCAN", "starting_structure": "a calculated one from the Alexandria database"}, "ground_state": {"method": "r²SCAN", "program": "dft", "energy_above_hull_meV_per_atom": 19, "magnetic_order": "none"}, "notes_on_the_results": {"notes": ["The plasma frequency is 4.28 eV in the ab plane and 3.59 along c, with a root mean square of 4.06. On their own k-mesh, these sums have 0.88 states per eV and atom at the Fermi level.", "The resistivity times λ is 10.7 × 10⁻¹⁶ Ω m² in the ab plane and 14.3 along c, with a harmonic mean of 11.7."]}, "run_times": {"this_property": ["r²SCAN single point with band energies, 19 runs (16 atoms, 245 k-points): from 17 s (bands at 442 k-points) to 99 s (bands at 320 k-points) on 16 vCPUs, summing to 12 min.", "BoltzTraP2, band interpolation and Boltzmann transport, 5 runs (16 atoms, 15 bands): from 7 s (40 irreducible k-points) to 30 s (1,326 irreducible k-points) on 4 vCPUs (AMD EPYC), summing to 69 s.", "BoltzTraP2, band interpolation and Boltzmann transport (16 atoms, 15 bands, 3,600 irreducible k-points): 73 s on 32 vCPUs (Intel Xeon).", "Together these used 4.0 vCPU-hours."]}}